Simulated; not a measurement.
{"formula": "Hf3ZrO8", "space_group": "I-42m", "property": "phonon spectrum", "method": {"name": "harmonic phonons by finite displacements in r²SCAN", "program": "The DFT code for the forces and phonopy 4.13 for the interpolation, with our own scripts for the force constants and sums", "known_error": "In our tests of r²SCAN on insulators without moments, the highest optical frequency at Γ, without any longitudinal shift, was typically 1.3% from the measured one (91 crystals) and the entropy at 298 K 1.2% (62), with nine in ten within about 6 and 4%, but one soft polar mode was 30% too low."}, "notes": ["The force constants are from frozen waves at 10 distinct wavevectors, on a superlattice that is at least 14 Å across.", "The LO–TO splitting is from Born charges and ε∞ found by perturbation theory with r²SCAN.", "The optical frequencies at Γ are without the shift of the longitudinal modes.", "The sums over the modes are given whether or not the crystal survives to each temperature, and leave out anharmonicity and thermal expansion.", "An instability between the calculated wavevectors could be missed, as could a weak one to a uniform strain.", "The Debye temperature is that of a Debye spectrum with the same mean frequency, and can lie far from the usual one, which rests on the sound waves.", "The dispersion's lines are in the reciprocal axes of the conventional cell, and run from Γ up to the wave that doubles the primitive cell. At ζ = 0 the longitudinal modes have their shift for that direction.", "Wavevectors q are in the reciprocal axes of the conventional cell.", "The values leave out spin–orbit coupling.", "The remaining notes are on the crystal's structure and ground state.", "The gap in r²SCAN is typically 20 to 30% too narrow, by our tests."], "values": {"has_imaginary_modes": false, "highest_frequency_cm-1": 730, "optical_frequencies_at_gamma_cm-1": [55, 70, 70, 78, 108, 108, 136, 152, 182, 182, 225, 225, 241, 289, 301, 310, 326, 445, 445, 458, 458, 471, 471, 482, 482, 601, 619, 624, 658, 668, 668, 716, 718], "highest_longitudinal_frequency_at_gamma_cm-1": 730, "frequencies_at_zone_boundary_cm-1": {"q = (0, 0, 1)": [28, 28, 59, 59, 65, 84, 113, 113, 147, 147, 164, 166, 182, 191, 191, 197, 266, 278, 393, 393, 412, 412, 484, 484, 496, 500, 555, 555, 600, 606, 637, 651, 667, 667, 727, 729], "q = (1/2, 0, 1/2)": [60, 68, 79, 92, 134, 136, 148, 150, 166, 175, 195, 212, 212, 220, 235, 239, 328, 336, 370, 377, 381, 387, 422, 427, 518, 525, 557, 558, 580, 581, 625, 627, 710, 714, 715, 723], "q = (1/2, 1/2, 0)": [79, 85, 91, 94, 112, 118, 120, 137, 194, 220, 223, 228, 283, 284, 321, 328, 331, 335, 338, 344, 382, 387, 455, 459, 525, 526, 572, 573, 579, 583, 584, 586, 689, 693, 702, 706]}, "dispersion_cm-1": {"(ζ, 0, 0)": {"ζ = 0": [0, 0, 0, 55, 70, 78, 107, 108, 136, 152, 182, 182, 215, 225, 236, 241, 289, 301, 310, 326, 445, 445, 458, 470, 471, 482, 482, 601, 619, 624, 658, 668, 668, 716, 718, 730], "ζ = 1/2": [61, 62, 72, 78, 124, 148, 155, 161, 163, 177, 194, 206, 216, 220, 224, 239, 303, 327, 362, 366, 377, 410, 469, 469, 490, 492, 537, 575, 581, 601, 604, 633, 708, 711, 715, 730], "ζ = 1": [28, 28, 59, 59, 65, 84, 113, 113, 147, 147, 164, 166, 182, 191, 191, 197, 266, 278, 393, 393, 412, 412, 484, 484, 496, 500, 555, 555, 600, 606, 637, 651, 667, 667, 727, 729]}, "(ζ, ζ, 0)": {"ζ = 0": [0, 0, 0, 55, 70, 78, 107, 108, 136, 152, 182, 182, 215, 225, 236, 241, 289, 301, 310, 326, 445, 445, 458, 470, 471, 482, 482, 601, 619, 624, 658, 668, 668, 716, 718, 730], "ζ = 1/4": [52, 58, 95, 103, 110, 124, 136, 146, 175, 196, 202, 213, 222, 256, 265, 267, 297, 302, 314, 317, 418, 442, 455, 461, 500, 501, 506, 589, 591, 607, 612, 646, 701, 707, 709, 719], "ζ = 1/2": [79, 85, 91, 94, 112, 118, 120, 137, 194, 220, 223, 228, 283, 284, 321, 328, 331, 335, 338, 344, 382, 387, 455, 459, 525, 526, 572, 573, 579, 583, 584, 586, 689, 693, 702, 706]}, "(0, 0, ζ)": {"ζ = 0": [0, 0, 0, 55, 70, 70, 78, 108, 108, 136, 152, 182, 182, 225, 225, 244, 289, 301, 310, 445, 445, 458, 458, 471, 471, 482, 482, 601, 619, 624, 629, 658, 668, 668, 716, 718], "ζ = 1/2": [20, 20, 60, 65, 65, 78, 100, 110, 110, 149, 164, 164, 165, 214, 214, 230, 279, 291, 383, 413, 413, 425, 425, 476, 476, 534, 534, 575, 609, 614, 632, 655, 668, 668, 722, 724], "ζ = 1": [28, 28, 59, 59, 65, 84, 113, 113, 147, 147, 164, 166, 182, 191, 191, 197, 266, 278, 393, 393, 412, 412, 484, 484, 496, 500, 555, 555, 600, 606, 637, 651, 667, 667, 727, 729]}}, "density_of_states": {"bin_width_cm-1": 40, "percent_of_modes": [1, 5, 9, 8, 6, 9, 4, 5, 4, 4, 6, 4, 3, 5, 7, 5, 2, 9, 2]}, "mean_frequency_cm-1": 360, "mean_frequency_by_element_cm-1": {"Hf": 148, "Zr": 219, "O": 457}, "debye_temperature_of_the_mean_frequency_K": 691, "widest_gap_cm-1": 0, "zero_point_energy_meV_per_atom": 67.0, "vibrational_free_energy_meV_per_atom": {"50 K": 67, "100 K": 65, "200 K": 55, "298 K": 38, "600 K": -51, "1000 K": -224}, "vibrational_entropy_J_per_K_mol_atoms": {"50 K": 1.7, "100 K": 5.6, "200 K": 13.5, "298 K": 20.3, "600 K": 35.2, "1000 K": 47.3}, "isochoric_heat_capacity_J_per_K_mol_atoms": {"50 K": 3.5, "100 K": 8.2, "200 K": 15.0, "298 K": 18.9, "600 K": 23.0, "1000 K": 24.2}, "isochoric_specific_heat_at_298_K_J_per_g_K": 0.3, "mean_on_site_force_constant_N_per_m": {"Hf": 337, "Zr": 332, "O": 228}, "rms_displacement_along_one_axis_at_298_K_Å": {"Hf": 0.067, "Zr": 0.066, "O": 0.084}, "rms_displacement_along_one_axis_at_0_K_Å": {"Hf": 0.029, "Zr": 0.033, "O": 0.055}, "rms_displacement_by_axis_at_298_K_Å": {"Hf": {"c": 0.069, "perpendicular to c": 0.066}, "Zr": {"c": 0.067, "perpendicular to c": 0.066}, "O": {"c": 0.074, "perpendicular to c": 0.089}}}, "structure": {"cell": {"a": 5.067, "c": 10.419}, "sites": [["Hf", "2a", 0, 0, 0], ["Hf", "4d", 0, 0.5, 0.25], ["Zr", "2b", 0, 0, 0.5], ["O", "8i", 0.2487, 0.2487, 0.0985], ["O", "8i", 0.2498, 0.2498, 0.3478]], "relaxed_in": "r²SCAN", "starting_structure": "an ordered model of a disordered alloy, made by putting other elements into a structure from the Materials Project or the Crystallography Open Database and relaxing it with the learned potential PET-OMat"}, "ground_state": {"method": "r²SCAN", "program": "dft", "energy_above_hull_meV_per_atom": 43, "magnetic_order": "none"}, "notes_on_the_results": {"notes": ["The zone's boundary is listed only where a wave doubles the cell. The softest mode there has 77% of its kinetic energy on Hf, 12% on O and 12% on Zr, and moves the atoms mostly perpendicular to c.", "The spectrum has no gap wider than 6 cm⁻¹."]}, "run_times": {"this_property": ["r²SCAN single point, 15 runs (12 atoms, 128 k-points): 16 to 32 s each on 4 vCPUs (AMD EPYC), summing to 6.6 min.", "r²SCAN single point, 101 runs: from 14 s (24 atoms, 64 k-points) to 64 s (48 atoms, 32 k-points) on 16 vCPUs, summing to 61 min.", "r²SCAN DFPT permittivity and Born charges with their ground state (12 atoms, 75 k-points, further k-points of its own for the field's response): 15 s on 4 vCPUs (AMD EPYC).", "phonopy, phonon spectrum and thermal properties from given force constants (12 atoms): 4 s on 4 vCPUs (AMD EPYC).", "phonopy, phonon density of states from given force constants (12 atoms): 3 s on 4 vCPUs (AMD EPYC).", "phonopy, phonon dispersion from given force constants (12 atoms): 2 s on 4 vCPUs (AMD EPYC).", "Together these used 17 vCPU-hours."]}}